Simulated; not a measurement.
{"film": "amorphous In–Si–Zn oxide (In:Si:Zn = 3:1:2)", "defect": "an oxygen vacancy", "series": "Oxygen vacancies in amorphous In–Si–Zn oxide (In:Si:Zn = 3:1:2), from site to site", "method": "Plane-wave PAW DFT in our DFT code, at the one k-point (¼, ¼, ¼) and at the film's own fixed lattice. r²SCAN found the structures, with the middle of a smooth cutoff at 330 eV in the searches and then at 540 eV. HSE06, DD-PBE0 and HISS are single points at those structures, at 510 eV. DD-PBE0 has 1/ε∞ = 0.282 of exact exchange, by the film's calculated ε∞, and HISS is a double range-separated hybrid. An even number of electrons was relaxed without spin, and then tested for a lower magnetic state in r²SCAN, but in the hybrids only at saddles with a narrow gap. \"HSE06, relaxed\" is no single point, but has each structure converged again in HSE06. At each charge DFT relaxed starting structures about the site, and for a full shell that stayed there a learned potential proposed more. The lowest form at the site was taken, which needn't be the lowest in the cell. Where hops were searched, it then settled, step by step, into any lower minimum that it reaches with its electrons kept, either over less than 0.2 eV or, if that minimum is no hop away, by a way no higher than its lowest hop. Values are for the settled form unless they say otherwise. A vacancy lies at that O site of the perfect film which is left over when all O are matched to those by the least movement, so it can move while trapped electrons stay on some of the same metals. An ionised one often settles at another site, and its main level then includes that move. Annealing, which wasn't done, would let an ionised one find lower sites and the glass close up further about it, and so raise its levels. Where no other start held two electrons, some moved metals or an O by 1 to 3 Å to make room for them, and how fast such a form arises is unknown. A formation energy has the Fermi level at the conduction edge, counts O from ½O₂ and H from ½H₂ at rest, and has Kumagai and Oba's correction for a charge's images. A level (q/q′) is the Fermi level at which those charges tie. Levels are counted from the same method's conduction edge in the perfect cell, with its atoms at rest, so a negative one is in the gap and a positive one in the band. That edge is at Γ, from a 2×2×2 mesh. Electrons that spread over more than a quarter of the atoms are the band's, and give no value. Atoms' shares and charges, lengths and harmonic wavenumbers are r²SCAN's. A free energy adds the ideal gas and three modes for each atom that comes or goes, and no other change in the film's vibrations or edges. To see whether the glass itself had relaxed, each full shell's form was undone, with any missing O put back in the best of up to 25 holes. A form one hop away wasn't, and may include such a gain. It's the end of one of the lowest few hops, and others may end lower. A metal counts as bonded to O and to H within 2.65 and 2.45 Å for In, 2.15 and 1.95 Å for Si and 2.5 and 2.25 Å for Zn. A bond to O is broken or made if it passes that by 0.15 Å on both sides. Coordinates are in Å from the O, the vacant site, the H or the middle of two H.", "film's_making": "The film is modelled by 6 cubic and periodic cells of 145 atoms, with no surface and no hydrogen of their own. They're fully oxidised (In at +3, Si at +4, Zn at +2), so no cation dopes them, and they have no carriers. A learned potential cooled each from a melt, at 30 K/ps from 1,900 to 700 K, at no pressure. Its cations began mixed at random, and cells so small can't show whether they would separate. r²SCAN relaxed the cells to zero pressure, though a cube keeps a shear stress, mostly of 1 to 2 GPa, and aged them: it put a vacancy (neutral, and +2) or a proton at each O, or a hydride beside each metal atom, relaxed, undid that and relaxed again, and kept forms that were over 0.04 eV lower with no O–O or metal–metal bond. A wider search can still find lower ones. A sputtered or ALD film isn't made so, and its structure may differ.", "known_errors": "A random sample of defects was repeated, across some tens of amorphous oxides of In or Sn with various other cations. At the same structures, 34 r²SCAN levels differed in VASP by 0.03 eV, and 70 formation energies by 0.05 (root mean squares; 2 and 4% of the gap). From each method's conduction edge, 136 levels lay on average 0.53 eV higher in r²SCAN than in the RPA with G₀W₀'s edge, and 0.38 higher in HSE06 (20 and 14% of G₀W₀'s gap). DD-PBE0's and HISS's differed from the RPA's by 2 and 4% of it (root mean squares), though their gaps are 19 and 23% wider. None of those was a one-electron level, or that of a hydroxyl's own search. The following tests are of the same methods in amorphous In–Ga–Zn oxides, and not in this film. At 34 sites r²SCAN's search was repeated with twice the effort and another seed. Of their 60 forms, 49 kept their energy within 0.05 eV. Seven came out lower, by up to 0.4 eV (about 30% of r²SCAN's gap), and four higher, by up to 0.75. Forms in five compositions were relaxed again in cells eight times as large, in r²SCAN at the lower cutoff and with no new search. Some bare vacancies then gave their electrons to the band, and fell by 0.4 to 1.5 eV (30% of r²SCAN's gap or more), so the small cell can hold forms that a film wouldn't. They were all three neutral ones whose filled level lay within 0.3 eV of the conduction edge, three of 13 from there to 0.7, and seven of nine at +1 within 0.6, but none of 13 deeper forms. With electrons kept at the defect, 39 levels moved by 0.05 eV (root mean square; 4% of that gap), and 81 formation energies by 0.06, but 20 others, in which more than five atoms move over 0.5 Å, by 0.18 (15%). Where the ionised vacancy barely stays at its site, how far it settles depends on the search. ", "lab_check": "Nothing that this method gives for defects in this film has been checked against measurements. Against six measured amorphous oxides with Sn or Mg, HSE06's gaps were on average 31% too narrow, and HISS's and DD-PBE0's 12 and 15% off (root mean squares). What follows is of the same method in oxides of In, Ga and Zn alone. We found no measured thermodynamic level or formation energy of this defect in an amorphous film, so those and their trends with composition are unchecked. In crystalline ZnO, each method makes the vacancy deep, with no stable +1 charge, as is observed. Its filled level's depth there was 32% (1.0 eV) less than its absorption peak's energy in HSE06, which misses our bar of 0.8 eV, and 9 to 11% less in DD-PBE0 and HISS. With no bar set, 53 neutral vacancies' filled levels in amorphous InGaZnO₄ were compared with the mean optical depths of states in two sorts of transistor, which were put down to vacancies only by comparison with DFT. On average HSE06's were 17 and 31% too shallow, DD-PBE0's 36 and 13% too deep, and HISS's within 15%. HSE06's gap of amorphous InGaZnO₄ is 21% under measured ones, and DD-PBE0's and HISS's are 8 to 9% over.", "cell": {"atoms": "In30 Si10 Zn20 O85", "side_Å": 12.33, "film's_density_g/cm³": 5.81}, "site": "cell 2, site 118 (In2Si), an O that was chosen at random, apart from its cell's others", "that_O_in_the_perfect_film": {"its_metals_(and_how_many_O_each_has)": "Si at 1.62 Å (4 O), In at 2.11 Å (5 O), In at 2.26 Å (6 O)", "Bader_charge_e": -1.51, "electron's_potential_energy_over_the_mean_at_O_eV": -0.13, "atoms_within_3.5_Å_xyz": "O 0.00 0.00 0.00; Si 1.06 -0.93 0.80; In -2.11 -0.06 -0.12; In 1.44 1.67 -0.47; O 2.45 -0.14 0.51; O 0.75 -0.89 2.38; O 1.07 -2.48 0.28; O 0.19 1.88 -2.08; O -1.25 2.58 0.61; O -1.92 -1.83 -1.34; O -2.31 -0.13 2.00; Zn -0.79 0.20 3.00; O 1.25 2.62 1.46"}, "cell's_gap_eV": {"r²SCAN": 1.46, "HSE06": 2.58, "DD-PBE0": 3.61, "HISS": 3.53, "HSE06, relaxed": 2.64}, "calculated_static_permittivity_in_the_correction": 13.3, "charges": [{"charge": "+2", "starting_structures": "25, of which 9 went to another place or bonding", "has_settled_at_another_O_site": {"its_metals_(and_how_many_O_each_has)": "Zn at 1.90 Å (4 O), In at 2.06 Å (6 O), Zn at 2.11 Å (5 O), In at 2.16 Å (5 O)", "Bader_charge_e": -1.27, "electron's_potential_energy_over_the_mean_at_O_eV": 0.33}, "from_the_chosen_site_Å": 2.97, "film's_change": {"furthest_move": "Zn by 2.68 Å", "move_over_0.5_Å": "4 Zn, 12 O, 1 Si and 1 In", "bonds_broken": "3 In–O and 9 Zn–O", "bonds_made": "4 In–O, 1 Si–O and 8 Zn–O"}, "atoms_within_3.5_Å_xyz": "In 1.12 -1.30 0.61; O 1.33 0.96 1.06; O -1.80 0.62 1.42; O -0.62 -2.47 0.43; In -0.29 2.15 1.56; Zn -2.07 -1.46 0.99; O 2.25 -1.01 -1.20; O -2.22 1.47 -1.36; O 0.18 -1.06 2.81; Zn 2.30 0.59 -2.32; O -0.22 -2.44 -2.38; Si 2.73 0.83 1.92; O 3.05 -0.73 1.55", "formation_energy_eV": {"r²SCAN": 2.55, "HSE06": 2.75, "DD-PBE0": 3.66, "HISS": 3.79, "HSE06, relaxed": 2.81}, "of_which_the_images'_correction_in_r²SCAN_eV": 0.39, "formation_energy_at_the_chosen_site,_before_it_settles_eV": {"r²SCAN": 4.92, "HSE06": 5.27, "DD-PBE0": 6.2, "HISS": 6.35, "HSE06, relaxed": 5.32}}, {"charge": "+1", "starting_structures": "4, of which 1 gave electrons to the conduction band", "trapped_electrons": {"of_the_highest_filled_level": "Si with 3 O has 32% (and gains 0.65 e), In with 5 O has 7% (and gains 0.14 e)", "closest_of_those_metals": "Si–In at 3.18 Å, against 3.41 in the perfect film"}, "film's_change": {"furthest_move": "O by 0.79 Å", "move_over_0.5_Å": "2 O and 2 Zn", "bonds_broken": "3 Zn–O", "bonds_made": "1 In–O and 2 Zn–O"}, "trapped_electrons'_Kohn–Sham_level_eV": {"r²SCAN": -0.77, "HSE06": -1.37, "DD-PBE0": -2.3, "HISS": -2.02, "HSE06, relaxed": -1.46}, "formation_energy_eV": {"r²SCAN": 4.93, "HSE06": 5.06, "DD-PBE0": 5.57, "HISS": 5.89, "HSE06, relaxed": 5.09}, "of_which_the_images'_correction_in_r²SCAN_eV": 0.11}, {"charge": "0", "starting_structures": "33, of which 3 gave electrons to the conduction band", "trapped_electrons": {"of_the_highest_filled_level": "Si with 3 O has 23% (and gains 0.94 e), In with 4 O has 14% (and gains 0.43 e)", "closest_of_those_metals": "Si–In at 2.75 Å, against 3.41 in the perfect film"}, "film's_change": {"furthest_move": "O by 0.72 Å", "move_over_0.5_Å": "2 O", "bonds_broken": "1 Zn–O", "bonds_made": "1 In–O"}, "atoms_within_3.5_Å_xyz": "Si 0.69 -0.92 0.68; In -1.86 -0.13 -0.01; O 2.01 -0.09 0.16; In 1.44 1.88 -0.43; O -0.59 2.34 0.46; O 0.74 -0.75 2.30; O 0.17 1.67 -2.05; O 0.90 -2.50 0.28; O -1.98 -1.93 -1.35; Zn -0.81 0.24 3.04; O -2.36 -0.08 2.11; O -2.88 1.76 -0.69", "trapped_electrons'_Kohn–Sham_level_eV": {"r²SCAN": -0.9, "HSE06": -1.57, "DD-PBE0": -2.48, "HISS": -2.15, "HSE06, relaxed": -1.65}, "formation_energy_eV": {"r²SCAN": 4.54, "HSE06": 4.31, "DD-PBE0": 4.38, "HISS": 4.78, "HSE06, relaxed": 4.31}, "a_lower_form_one_hop_away": {"hop": "the vacancy moves", "barrier_in_r²SCAN_eV": 1.45, "formation_energy_eV": {"r²SCAN": 3.22, "HSE06": 2.98, "DD-PBE0": 3.05, "HISS": 3.37, "HSE06, relaxed": 2.98}}}], "level_(+2/0)_from_the_conduction_edge_eV": {"r²SCAN": 0.99, "HSE06": 0.78, "DD-PBE0": 0.36, "HISS": 0.49, "HSE06, relaxed": 0.75}, "that_level_with_the_lower_forms_one_hop_away_eV": {"r²SCAN": 0.33, "HSE06": 0.12, "DD-PBE0": -0.31, "HISS": -0.21, "HSE06, relaxed": 0.09}, "stable_charge_at_the_conduction_edge,_before_any_hop": {"r²SCAN": "+2", "HSE06": "+2", "DD-PBE0": "+2", "HISS": "+2", "HSE06, relaxed": "+2"}, "those_methods_agree_on_it": true, "levels_with_every_charge_at_the_chosen_site_eV": {"(+2/0)": {"r²SCAN": -0.19, "HSE06": -0.48, "DD-PBE0": -0.91, "HISS": -0.79, "HSE06, relaxed": -0.5}, "(+2/+1)": {"r²SCAN": 0.02, "HSE06": -0.21, "DD-PBE0": -0.63, "HISS": -0.47, "HSE06, relaxed": -0.23}, "(+1/0)": {"r²SCAN": -0.39, "HSE06": -0.75, "DD-PBE0": -1.19, "HISS": -1.11, "HSE06, relaxed": -0.78}}, "correlation_energy_U_there,_the_second_electron's_level_less_the_first's_eV": {"r²SCAN": -0.41, "HSE06": -0.54, "DD-PBE0": -0.56, "HISS": -0.64, "HSE06, relaxed": -0.54}, "repeats": [{"method": "Exact exchange with RPA correlation in our DFT code, on r²SCAN's orbitals, with a screening cutoff of 200 eV and at the same k-point and structures. The program warns of so coarse a mesh, but in one InGaZnO₄ cell a 2×2×2 one moved a level and two barriers by under 0.01 eV (about 1% of a barrier). The gap and the edge are G₀W₀'s, on r²SCAN, with a 2×2×2 mesh and a screening cutoff of 100 eV, and the images' correction is r²SCAN's.", "cell's_gap_eV": 3.03, "level_(+2/0)_from_the_conduction_edge_eV": 0.34}], "notes": ["At charge +2, the film doesn't go back once the defect is undone, but in r²SCAN stays 0.07 eV over where it began.", "In DD-PBE0 and HISS, the other charge is the stable one after that hop."], "note_on_the_runs": "A run of rough relaxations has up to four, with the time of all and the steps of the longest.", "run_times": ["rough r²SCAN relaxations of a search, in our DFT code, 37 runs (144 to 145 atoms): 82 to 1,725 s each on 4 vCPUs (AMD EPYC, Intel Xeon).", "relaxations with a learned potential, and not DFT, 2 runs (144 atoms): 7 to 8 s each on one shared H100.", "r²SCAN relaxation and single point, in our DFT code, 6 runs (144 to 145 atoms): 135 to 476 s each on 8 vCPUs (AMD EPYC, Intel Xeon).", "single points in HSE06, DD-PBE0, HISS, with the search for lower states, in our DFT code (144 atoms): 1,094 s on 16 vCPUs (Intel Xeon).", "HSE06 relaxation and single point, in our DFT code, 5 runs (144 to 145 atoms): 20 to 42 s each on one H100.", "single points in HSE06, DD-PBE0, HISS, with the search for lower states, in our DFT code, 4 runs (144 to 145 atoms): 36 to 93 s each on one H100.", "the molecule O₂ in each method, in our DFT code (2 atoms): 42 s on one H200.", "r²SCAN force constants by finite differences, in our DFT code (145 atoms): 149 s on 8 vCPUs (AMD EPYC).", "single point with r²SCAN, then GW, in our DFT code (145 atoms): 37 s on one H100.", "single point with r²SCAN, then the RPA, in our DFT code, 2 runs (144 atoms): 68 to 71 s each on one H100.", "single points in r²SCAN, HSE06, DD-PBE0, HISS, with the search for lower states, in our DFT code (145 atoms): 122 s on one H100.", "single points in HSE06, with the search for lower states, in our DFT code (145 atoms): 33 s on one H100."]}